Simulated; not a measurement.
{"step": "Si2H6* → SiH3SiH2* + H*", "face": "C54-TiSi₂(131)", "about": "Part of a network of reactions for the thermal atomic layer deposition of TiSi2 on itself. The slab was cut from the crystal at rev-vdW-DF2's lattice (a = 4.805, b = 8.267, c = 8.541 Å), and is 7.5 Å thick, with its lowest 50% of atoms held and Si and Ti outermost. In rev-vdW-DF2 its surface energy is 10% above that of the lowest face that was tried, (111), at chemical potentials midway between those of the film's equilibria with its two neighbouring solids. In rev-vdW-DF2's tests of this slab with Cl, CO and an adatom, a finer k-mesh than the energies' moved an energy of adsorption by up to 0.01 eV (0.8%), a wider cell (where the site was the same) by 0.008 eV (0.5%), and more held layers by 0.01 eV (0.7%), where the percentages are of those energies' mean size. By rev-vdW-DF2's static energies this ending would take up more Si even at the film's Si-poor limit, so a lone fragment here binds to a face that would probably be partly covered. The film is taken to be this form of the crystal, though it may grow in another, or be amorphous.", "method": "Plane-wave PAW DFT in our DFT code. rev-vdW-DF2 made the structures and vibrations, from starts that learned potentials proposed, and r²SCAN+rVV10, optB88-vdW and RPBE are single points on those structures. optB88-vdW is close kin to rev-vdW-DF2, so their agreement shows little, and RPBE has no dispersion, so it binds large fragments too weakly. A star marks what is adsorbed. Each fragment is alone in its cell on a clean face, where a film that grows is crowded and rough. Energies are electronic, with no zero-point energy unless they say so. The slab is Ti24Si48, with its lowest 36 atoms held, in a cell of 1.11 nm² by 25 Å, with a dipole correction. Its k-mesh is 2×2 shifted for structures and 3×3 shifted for energies, which are extrapolated from a Gaussian smearing of 0.2 eV. Each energy had a search for lower electronic states. rev-vdW-DF2's also tested for a magnet, and the other methods have spin only where it found one. Wavenumbers are with the slab held still, so by the reduced mass the stretch of a bond to one of its atoms is too low, by up to about half where that atom is much the lighter. Reactants and products are each at their lowest found, and apart, from runs that aren't among those timed here. For a metal complex that any cycle doses, a whole silane, H2, O2, O3 and N2O, that is only among the forms in which it lands from the gas. Free molecules and solids were relaxed in rev-vdW-DF2 too, in cells and meshes of their own, and each method has one cutoff for them and the slab. Atoms count as bonded within 1.22 times the sum of their covalent radii plus 0.1 Å, and hollows of different stacking aren't told apart.", "search": "The learned potential PET-MAD began 18 scans and 40 guesses with the bonds half made, and refined the lowest, which it also tried at 24 other places. Another learned potential climbed from 32 copies of the lowest tops. DFT tried 4 of the lowest paths, and a lower one may exist. Moves between sites and conformers are taken to be faster than the step. One calculator jumped between all these structures, which is the likely cause of any warning on its trajectory's energy.", "known_errors": ["Against 15 barriers of small molecules on Ru, Rh, Ir and NiAl, derived from measurements (three are those of functionals that match molecular beams, one of them RPBE), the mean absolute error was 0.41 eV (46% of the mean size) in rev-vdW-DF2, 0.50 (55%) in r²SCAN+rVV10, 0.35 (39%) in optB88-vdW and 0.16 (18%) in RPBE. On average rev-vdW-DF2 put the 7 from the gas 0.56 eV (77%) too low, the 5 splittings on the surface 0.29 eV (31%) too low and the 3 recombinations 0.28 eV (22%) too high. In rev-vdW-DF2, 29 differences between them of over 0.2 eV (0.87 on average) were 58% off, and 86% had the right sign. So rev-vdW-DF2 missed our pass mark (0.2 eV and 25%, with differences under 50% off and 85% right in sign). RPBE met it. Trends between faces are barely tested. No measured case had a halogen, a precursor or a large ligand, or was on Mo or a silicide.", "A random 162 steps were searched again on PET-MAD alone, about three times as hard and from another seed. In rev-vdW-DF2 its top was over 0.1 eV lower (about 14% of a typical barrier) in 24, and that much higher in 11. Only 10 of the lower ones were converged saddles that lead to the products, and those were at most 0.5 eV lower.", "As a test of the program alone, VASP made r²SCAN+rVV10 single points on the same structures for 1099 steps of smaller fragments without spin. Its barriers differed from our DFT code's by a mean 0.004 eV (0.6% of their mean size), and by at most 0.03."], "outcome": "The top is a saddle that was converged on DFT's forces, with a negative curvature along its mode. DFT relaxations from its two sides gave the structures before and after it. Those could stop at 0.05 eV/Å, so either may be a shelf and no true minimum.", "top_above_the_reactants_eV": {"rev-vdW-DF2": 0.01, "r²SCAN+rVV10": 0.03, "optB88-vdW": 0.04, "RPBE": 0.0, "range": "0.04 eV, of values near zero (0.03 eV without RPBE)"}, "top_above_the_free_molecule_eV": {"rev-vdW-DF2": -1.7, "r²SCAN+rVV10": -1.73, "optB88-vdW": -1.56, "RPBE": -0.67, "range": "1.06 eV, 75% of their mean size (0.17 eV without RPBE)", "signs": "agree"}, "rates": {"about": "By transition-state theory, at kT/h over the highest in free energy of the top and the two sides, with no tunnelling, diffusion or count of equivalent paths. Where two fragments meet, a constant is per site, and is to be multiplied by both coverages. The adsorbate's atoms vibrate harmonically on a rigid slab, with imaginary modes and those under 50 cm⁻¹ raised to that, which understates the entropy of what is loosely bound.", "°C": [200, 300, 400], "forward": {"rev-vdW-DF2_zero_point_change_to_the_top_eV": -0.05, "rev-vdW-DF2_prefactor_over_the_top_at_300_°C_per_s": "4.6e+12", "log10_rate_constant_per_s": {"rev-vdW-DF2": [13.0, 13.0, 13.0], "r²SCAN+rVV10": [12.8, 12.8, 12.9], "optB88-vdW": [12.7, 12.8, 12.8], "RPBE": [13.0, 13.1, 13.0], "range": [0.3, 0.3, 0.2], "range_without_RPBE": [0.3, 0.2, 0.2]}}, "backward": {"rev-vdW-DF2_zero_point_change_to_the_top_eV": 0.0, "rev-vdW-DF2_prefactor_over_the_top_at_300_°C_per_s": "4.7e+13", "log10_rate_constant_per_s": {"rev-vdW-DF2": [6.7, 7.9, 8.9], "r²SCAN+rVV10": [5.9, 7.3, 8.3], "optB88-vdW": [8.3, 9.3, 10.0], "RPBE": [8.2, 9.3, 10.0], "range": [2.4, 2.0, 1.7], "range_without_RPBE": [2.4, 2.0, 1.7]}}, "from_the_gas": {"about": "Of an ideal gas that is trapped at every collision, and then either leaves or takes this step, on 15 sites a nm².", "collisions_per_site_and_s_at_10_Pa": [10000.0, 9300.0, 8600.0], "log10_chance_per_collision": {"rev-vdW-DF2": [0.0, 0.0, 0.0], "r²SCAN+rVV10": [0.0, 0.0, 0.0], "optB88-vdW": [0.0, 0.0, 0.0], "RPBE": [0.0, 0.0, 0.0], "range": [0.0, 0.0, 0.0], "range_without_RPBE": [0.0, 0.0, 0.0]}}}, "in_rev-vdW-DF2": {"apart": {"Si2H6*": "Si to 1 Si and 2 Ti; H to 1 Ti (×3); Si to 1 Ti", "H*": "H to 2 Ti", "SiH3SiH2*": "Si to 3 Si and 2 Ti; H to 1 Ti (×3); Si to 2 Ti"}, "along_the_path": {"before": {"eV_against_the_top_on_the_structures_mesh": -0.02, "parting_Si5–H8_Å": 1.71, "bonded": "Si to 1 Ti; H to 1 Ti (×3); Si to 1 Si and 2 Ti"}, "top": {"eV_against_the_top_on_the_structures_mesh": 0.0, "parting_Si5–H8_Å": 1.88, "bonded": "Si to 1 Ti; H to 1 Ti (×3); Si to 1 Si and 2 Ti"}, "after": {"eV_against_the_top_on_the_structures_mesh": -0.24, "parting_Si5–H8_Å": 2.66, "bonded": "Si to 1 Ti; H to 1 Ti (×2); Si to 1 Si and 2 Ti; H to 1 Si and 1 Ti"}}, "at_the_top": {"bonds_to_the_slab_Å": {"Si1–Ti(s)": [3.05], "H2–Ti(s)": [1.93], "Si5–Ti(s)": [2.58, 2.71], "Si5–Si(s)": [2.9], "H6–Ti(s)": [1.91], "H8–Ti(s)": [1.83]}, "own_bonds_Å": {"Si1–H2": 1.57, "Si1–H3": 1.5, "Si1–H4": 1.5, "Si1–Si5": 2.41, "Si5–H6": 1.64, "Si5–H7": 1.51, "Si5–H8": 1.88}, "bader_charge_e": -0.76, "bader_charges_e": {"Si1": 1.72, "H2": -0.69, "H3": -0.63, "H4": -0.64, "Si5": 1.16, "H6": -0.64, "H7": -0.62, "H8": -0.41}, "work_function_eV": {"clean": 4.38, "with_it": 4.62}, "d_band_centre_of_the_bonded_atoms_when_clean_eV": 1.04, "largest_move_of_a_slab_atom_Å": 0.27, "wavenumbers_cm-1": "392i 74 104 136 216 245 264 361 389 420 484 619 650 733 799 888 1076 1256 1402 1452 1816 2056 2100 2133", "structure_Å": "Si1 0.00 0.00 2.55; H2 -1.39 -0.06 1.84; H3 -0.37 1.13 3.47; H4 -0.02 -1.26 3.36; Si5 2.19 0.55 1.71; H6 1.99 2.17 1.82; H7 3.00 0.48 2.97; H8 3.04 -1.02 1.10; Ti(s) -1.55 -0.52 -0.03; Si(s) 0.51 0.81 -0.65; Ti(s) 3.03 -0.29 -0.58; Ti(s) 2.15 2.65 -0.01"}}, "run_times": ["a search for a fragment's poses with the learned potential PET-MAD (80 atoms): 835 s on 16 vCPUs (Intel Xeon).", "a search for a step's saddles with the learned potential PET-MAD (80 atoms): 862 s on 16 vCPUs (Intel Xeon).", "rev-vdW-DF2 search for a saddle and its ends in our DFT code, with the learned potential PET-MAD choosing the steps, 2 runs (80 atoms): 182 to 665 s each on 16 vCPUs (AMD EPYC).", "rev-vdW-DF2 relaxation of a slab in our DFT code (72 atoms): 31 s on 16 vCPUs (AMD EPYC).", "rev-vdW-DF2 single point on a slab in our DFT code, with a search for lower electronic states, 3 runs (72 to 80 atoms): 14 to 344 s each on 16 vCPUs (AMD EPYC).", "r²SCAN+rVV10 single point on a slab in our DFT code, with a search for lower electronic states, 2 runs (72 to 80 atoms): 104 to 186 s each on 16 vCPUs (AMD EPYC, Intel Xeon).", "optB88-vdW single point on a slab in our DFT code, with a search for lower electronic states, 2 runs (72 to 80 atoms): 31 to 61 s each on 16 vCPUs (AMD EPYC, Intel Xeon).", "RPBE single point on a slab in our DFT code, with a search for lower electronic states, 2 runs (72 to 80 atoms): 22 to 40 s each on 16 vCPUs (AMD EPYC, Intel Xeon).", "searches for saddles and their ends with a learned potential, and not DFT (80 atoms): 24 s on one shared H100.", "rev-vdW-DF2 force constants of an adsorbate by finite differences in our DFT code, 2 runs (80 atoms): 281 to 287 s each on 16 vCPUs (AMD EPYC)."]}